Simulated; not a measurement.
{"formula": "ZrI3", "space_group": "Pmmn", "property": "relaxed structure and ground state", "method": {"name": "vdW-DF3-opt2", "program": "VASP 6.6.1", "in_general": "The crystal is relaxed with density functional theory in VASP, a plane-wave PAW code, using vdW-DF3-opt2, a nonlocal van der Waals functional, with spin. DFT starts from a learned potential's guess (PET-MAD or PET-OMat) where that lies near the starting structure, and from the starting structure too where the guess goes far. A few collinear magnetic orders are tried wherever a moment survives, and the relaxation keeps the starting symmetry unless such an order lowers it. All this is at 0 K, for perfectly ordered crystals, without zero-point energy, spin–orbit coupling or a Hubbard U. VASP gives the energies, forces and stresses, and our own optimiser moves the atoms and the cell, with the stress corrected for the finite cutoff.", "caveats": ["An early structure has it in P6₃/mcm. This is the later one, in Pmmn, with Zr in pairs."]}, "structure": {"origin_choice": 2, "cell": {"a": 6.478, "b": 12.524, "c": 7.232}, "sites": [["Zr", "4f", 0.0001, 0.25, 0.2485], ["I", "2a", 0.25, 0.25, 0.9147], ["I", "2b", 0.25, 0.75, 0.4176], ["I", "4e", 0.25, 0.0831, 0.4158], ["I", "4e", 0.25, 0.5828, 0.9177]], "relaxed_in": "vdW-DF3-opt2", "starting_structure": "a calculated one from the Materials Project", "before_relaxation": {"space_group": "Pmmn", "origin_choice": 2, "cell": {"a": 6.68, "b": 13.194, "c": 7.6}, "sites": [["Zr", "4f", 0.0178, 0.25, 0.2469], ["I", "2a", 0.25, 0.25, 0.9266], ["I", "2b", 0.25, 0.75, 0.4424], ["I", "4e", 0.25, 0.0904, 0.4076], ["I", "4e", 0.25, 0.595, 0.9081]]}}, "values": {"volume_Å3_per_atom": 36.67, "density_g_per_cm3": 5.34, "formation_energy_eV_per_atom": -0.961, "band_gap_eV": 0.0, "magnetic_order": "none"}, "notes_on_the_results": {"notes": ["Relaxed ZrI₃: space group Pmmn, which is within 0.1 Å of space group P6_3/mcm, 16 atoms in the primitive cell, 36.67 Å³ per atom, 5.34 g/cm³", "Neighbours: Zr has 6 I at 2.91 Å and 2 Zr at 3.24 Å [ZrI₆ octahedron]. I1 has 2 Zr at 2.91 Å (68° apart). I2 has 2 Zr at 2.91 Å (68° apart). I3 has 2 Zr at 2.91 Å (68° apart). I4 has 2 Zr at 2.91 Å (68° apart).", "The strongest bonds, judged by their lengths, form chains, and the shortest contact between those is I–I at 4.03 Å.", "Formation energy: −0.961 eV per atom, from hcp Zr (space group P6_3/mmc) and solid I₂ (space group Cmce).", "Magnetism: no moments. No lower state came from starting with parallel or opposed spins.", "Band gap (vdW-DF3-opt2): none, so it is a metal. The density of states at the Fermi level, averaged over about 0.1 eV, is 0.46 per eV per atom."]}, "run_times": {"this_calculation": ["The learned potential PET-MAD, first guess at the structure, which DFT may not use (16 atoms): 13 s on 4 vCPUs (AMD EPYC).", "VASP, vdW-DF3-opt2 single point, 9 runs (light settings): from 55 s (16 atoms, 24 k-points, spin-polarised) to 7.6 min (32 atoms, 16 k-points, spin-polarised) on 32 vCPUs, summing to 25 min.", "The learned potential PET-OMat, finite-difference Hessian to precondition DFT's relaxation, 3 runs (16 atoms): 11 to 12 s each on 4 vCPUs (Intel Xeon), summing to 34 s.", "VASP, vdW-DF3-opt2 relaxation, 3 runs (16 atoms): from 5.0 min (72 k-points, 3 steps) to 12 min (18 k-points, 10 steps) on 32 vCPUs, summing to 23 min.", "VASP, vdW-DF3-opt2 single point with band energies (16 atoms, 72 k-points, bands at 72 k-points): 4.7 min on 32 vCPUs (AMD EPYC).", "Together these used 28 vCPU-hours."]}}